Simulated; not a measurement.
{"material": "amorphous SiO₂/largely crystalline HfO₂ with an oxide layer of 50% Sn and 50% Sr", "family": "dipole layers between amorphous silica and largely crystalline hafnia", "design": {"dopant": "Sr", "codopant": "Sn", "share": 50}, "added_cations_1e14_per_cm2": {"Sn": 3.63, "Sr": 3.63}, "method": "Learned potentials made this structure. NEP89 quenched the two films, and PET-MAD relaxed them, and then, with every mass set to 25 u, melted the middle of the stack at 5000 K, held it at 3200 K for 4.5 ps, cooled it to 1400 K in 9 ps and then to 100 K, and relaxed it. r²SCAN at 500 eV (PAW, Γ point, dipole correction) then relaxed it for up to 12 steps, towards 0.12 eV/Å. Atoms tagged 0 stayed where the potentials put them, and those tagged 2 moved as one body. The undoped stacks' and crystalline oxides' values were calculated beforehand in the DFT code, with the same PAW files. A threshold shift is the vacuum step of a blank, which is the same stack with a layer of HfO₂, less this stack's.", "check_against_measurements": "This method missed its check: for six elements, differences between mean shifts were 0.32 V off, where 0.25 was allowed and predicting no change gives 0.44. That supports a large change's direction, and not its size. The other quantities are unchecked. No measured shift was compared for Sn. Measured with Sr alone, in other stacks: the most negative of five caps of unknown dose (Kirsch et al., Applied Physics Letters, 2008), whose shifts were 0.25 to 0.6 V in size (Sivasubramani et al., VLSI Symposium 2007).", "limits": "There is no silicon channel, gate metal or fixed charge, and the layer was put at the interface by hand. The potentials have no explicit long-range electrostatics. PET-MAD's energies favour large dipoles more than r²SCAN's do, so it probably exaggerates differences between layers. The slab's free faces can set its gap. The melt's height is fixed by an assumed volume for each oxide, which the added thickness mostly repeats.", "note": "This is one small glass. Its step scatters from glass to glass by 0.6 to 1.2 V, depending on the layer, so only the mean of many is a prediction. A state's shares are as the DFT code divides it among the atoms, and another division would give other shares.", "zero_of_the_shifts": "The blank only adds HfO₂ to HfO₂, which should shift nothing, yet its vacuum step lies 0.26 ± 0.05 V from that of the stack with no layer, for an unknown cause. So the zero of these shifts is unsure by about that much, and those from the blank were mostly more negative than the measured ones.", "threshold_shift_of_all_cells_V": {"mean": -0.624, "standard_error": 0.077, "cells": 123, "mean_from_the_stack_with_no_layer": -0.378}, "r2SCAN": {"vacuum_step_hafnia_less_silica_eV": -0.603, "slab_gap_eV": 1.973, "highest_filled_state_shares": {"O": 0.96, "Si": 0.0, "Hf": 0.04, "Sr": 0.0, "Sn": 0.0}, "lowest_empty_state_shares": {"O": 0.55, "Si": 0.05, "Hf": 0.01, "Sr": 0.0, "Sn": 0.38}, "threshold_shift_V": -1.022, "largest_force_left_eV_per_angstrom": 0.098, "dopants": {"Sn": {"effective_coordination_number": 5.03, "oxygen_bond_angstrom": 2.044, "share_of_its_oxygens_on_Si": 0.39, "share_of_its_oxygens_on_Hf": 0.61}, "Sr": {"effective_coordination_number": 5.71, "oxygen_bond_angstrom": 2.539, "share_of_its_oxygens_on_Si": 0.53, "share_of_its_oxygens_on_Hf": 0.47}}, "Si_O_Si_bridges": 41, "oxygens_on_one_Si": 14, "O_O_bonds": 0}, "structure_from_the_learned_potentials": {"cell_angstrom": [10.5, 10.5, 29.0], "elements": "O Si O O O O O O O O O O O Si Si Si O O Si Si O O O O Si Si O Si Si O Si O Si O O O O Si O Si Si O O O Si O O O O O Si O O O O O O O Si O Si O Si O O Si Si Si Si O O O O Hf O O O Hf O O O Hf O O Hf O O Hf Hf O O Hf O O O O Hf O O O O Hf Hf O Hf O Hf Hf O Hf O O O Hf O O Hf O O Hf O O O Hf Hf O Hf O O O O Hf Hf O O Hf O O O O O Hf O O Sr O Sn O O O O Sr Sn O O Sn Sr Sn O O Sr O O O", "tags": "10011000111011110011001000001110011011000111110101101001111000011100110012112122211122112221111112212122222121121222112122112111221221122111222111111111111111111111", "positions_angstrom": [[7.012, 10.013, 11.336], [8.002, 7.991, 5.962], [7.133, 3.147, 7.332], [7.947, 6.523, 9.374], [1.493, 4.272, 11.983], [8.863, 3.274, 5.425], [6.727, 7.056, 5.575], [1.797, 2.548, 8.412], [8.298, 7.986, 12.438], [5.42, 9.592, 15.027], [2.863, 8.004, 9.645], [3.029, 1.208, 6.498], [10.175, 1.06, 14.913], [5.438, 9.916, 11.786], [8.733, 4.218, 12.936], [4.697, 8.412, 14.182], [7.755, 9.486, 5.3], [6.931, 1.698, 5.076], [2.744, 5.226, 12.423], [1.719, 8.046, 13.682], [6.109, 5.636, 7.708], [7.339, 0.576, 7.436], [0.953, 6.112, 10.238], [2.779, 5.827, 8.313], [5.842, 5.8, 6.121], [6.678, 1.872, 8.203], [9.803, 2.257, 7.88], [6.895, 0.259, 5.877], [4.278, 8.748, 9.332], [9.538, 5.193, 11.908], [0.323, 4.816, 10.997], [10.271, 7.116, 8.093], [10.006, 3.238, 6.562], [1.372, 9.009, 12.38], [0.584, 1.037, 10.124], [5.298, 10.439, 5.88], [3.388, 5.758, 11.004], [6.34, 3.484, 10.851], [10.113, 4.796, 7.008], [2.876, 5.554, 6.714], [8.895, 7.682, 8.751], [6.878, 2.341, 9.767], [7.487, 3.495, 12.065], [4.524, 9.868, 10.475], [8.446, 9.146, 11.418], [10.418, 3.618, 10.0], [8.03, 8.326, 7.546], [6.133, 4.956, 10.208], [1.516, 6.285, 6.128], [3.091, 8.66, 14.304], [0.42, 2.39, 14.244], [4.183, 9.732, 8.045], [5.179, 0.733, 12.698], [0.881, 2.665, 5.913], [4.234, 6.1, 5.99], [9.076, 8.788, 9.94], [5.245, 6.935, 14.55], [9.846, 10.184, 18.06], [2.5, 6.425, 9.79], [3.01, 3.944, 6.52], [10.464, 6.344, 6.669], [6.355, 4.455, 5.305], [4.367, 0.51, 7.083], [8.286, 4.848, 14.314], [9.337, 10.416, 12.062], [6.368, 6.201, 9.19], [2.219, 2.569, 6.832], [7.271, 3.165, 5.72], [0.374, 2.319, 9.148], [5.436, 7.563, 9.354], [9.401, 7.14, 5.663], [5.075, 1.674, 7.986], [2.187, 9.742, 18.292], [9.206, 10.133, 23.496], [0.55, 7.793, 14.748], [4.043, 10.042, 20.001], [5.706, 8.669, 22.103], [9.273, 5.974, 19.659], [2.206, 0.892, 21.916], [2.207, 3.417, 22.105], [7.457, 0.926, 23.872], [7.403, 8.417, 18.088], [7.822, 9.62, 16.46], [7.488, 7.282, 20.244], [7.455, 7.551, 22.393], [3.955, 6.177, 23.864], [9.881, 4.918, 17.878], [9.085, 0.694, 16.533], [2.207, 10.134, 23.498], [3.958, 8.985, 23.924], [9.204, 0.886, 21.913], [5.751, 0.683, 19.712], [7.507, 4.858, 19.372], [0.543, 4.756, 20.105], [9.685, 2.86, 13.196], [5.458, 9.77, 17.871], [0.546, 3.387, 18.573], [3.957, 0.927, 23.868], [2.207, 8.667, 22.106], [5.645, 7.258, 18.436], [5.707, 6.143, 21.911], [2.295, 0.658, 19.805], [3.956, 2.302, 22.397], [9.206, 3.412, 22.108], [5.706, 4.886, 23.493], [7.453, 3.736, 23.923], [3.955, 7.553, 22.395], [5.697, 0.61, 16.258], [7.455, 8.985, 23.92], [5.324, 6.38, 16.467], [4.005, 2.069, 20.231], [0.458, 3.734, 23.923], [1.915, 7.216, 18.412], [5.707, 10.135, 23.496], [9.208, 8.664, 22.105], [0.454, 6.175, 23.873], [9.19, 0.819, 19.788], [3.824, 7.301, 20.246], [9.21, 6.136, 21.912], [3.793, 8.48, 18.521], [2.201, 6.141, 21.914], [3.957, 3.736, 23.922], [7.452, 1.903, 20.279], [0.49, 8.667, 18.854], [0.456, 7.547, 22.398], [7.397, 1.633, 15.814], [5.911, 5.882, 19.883], [0.322, 7.318, 20.359], [0.457, 8.983, 23.924], [7.456, 6.178, 23.864], [2.274, 4.539, 18.103], [2.206, 4.885, 23.496], [7.455, 2.299, 22.398], [3.745, 7.472, 16.748], [4.137, 4.765, 19.879], [0.457, 2.299, 22.397], [5.706, 3.419, 22.102], [0.91, 3.488, 15.255], [5.36, 1.843, 18.002], [0.376, 2.11, 20.197], [5.709, 0.893, 21.916], [9.206, 4.884, 23.496], [0.454, 0.924, 23.868], [9.33, 2.152, 17.985], [7.768, 4.032, 16.968], [7.53, 10.035, 19.427], [0.748, 0.295, 11.935], [2.239, 2.062, 18.301], [9.274, 7.582, 18.319], [5.144, 4.552, 17.256], [3.572, 4.31, 13.484], [1.466, 5.852, 16.148], [2.296, 5.838, 19.85], [2.17, 6.518, 13.217], [4.959, 3.053, 11.548], [3.942, 3.295, 18.443], [8.554, 7.324, 14.606], [4.17, 2.419, 13.281], [0.487, 10.085, 20.268], [4.59, 1.905, 15.116], [7.702, 1.224, 13.254], [5.134, 8.585, 12.62], [1.589, 1.653, 13.198], [7.261, 6.825, 16.633]]}, "structure_after_r2SCAN": {"cell_angstrom": [10.5, 10.5, 29.0], "elements": "O Si O O O O O O O O O O O Si Si Si O O Si Si O O O O Si Si O Si Si O Si O Si O O O O Si O Si Si O O O Si O O O O O Si O O O O O O O Si O Si O Si O O Si Si Si Si O O O O Hf O O O Hf O O O Hf O O Hf O O Hf Hf O O Hf O O O O Hf O O O O Hf Hf O Hf O Hf Hf O Hf O O O Hf O O Hf O O Hf O O O Hf Hf O Hf O O O O Hf Hf O O Hf O O O O O Hf O O Sr O Sn O O O O Sr Sn O O Sn Sr Sn O O Sr O O O", "tags": "10011000111011110011001000001110011011000111110101101001111000011100110012112122211122112221111112212122222121121222112122112111221221122111222111111111111111111111", "positions_angstrom": [[7.104, 9.99, 11.192], [8.002, 7.991, 5.962], [7.133, 3.147, 7.332], [7.946, 6.54, 9.386], [1.588, 4.211, 11.906], [8.863, 3.274, 5.425], [6.727, 7.056, 5.575], [1.797, 2.548, 8.412], [8.318, 7.916, 12.325], [5.642, 9.376, 14.762], [2.886, 8.002, 9.652], [3.029, 1.208, 6.498], [10.402, 0.886, 14.576], [5.536, 9.876, 11.661], [8.85, 4.161, 12.855], [4.853, 8.246, 13.92], [7.755, 9.486, 5.3], [6.931, 1.698, 5.076], [2.843, 5.145, 12.379], [1.862, 8.002, 13.561], [6.109, 5.636, 7.708], [7.339, 0.576, 7.436], [1.005, 6.112, 10.237], [2.779, 5.827, 8.313], [5.842, 5.8, 6.121], [6.678, 1.872, 8.203], [9.803, 2.257, 7.88], [6.895, 0.259, 5.877], [4.291, 8.748, 9.318], [9.652, 5.214, 11.912], [0.4, 4.798, 10.97], [10.271, 7.116, 8.093], [10.006, 3.238, 6.562], [1.464, 8.903, 12.228], [0.564, 1.012, 10.085], [5.298, 10.439, 5.88], [3.46, 5.731, 10.97], [6.386, 3.492, 10.823], [10.113, 4.796, 7.008], [2.876, 5.554, 6.714], [8.895, 7.682, 8.751], [6.909, 2.33, 9.753], [7.596, 3.51, 11.969], [4.55, 9.912, 10.407], [8.511, 9.104, 11.351], [10.43, 3.617, 9.985], [8.03, 8.326, 7.546], [6.14, 4.953, 10.184], [1.516, 6.285, 6.128], [3.27, 8.614, 14.06], [0.582, 2.293, 14.039], [4.183, 9.732, 8.045], [5.285, 0.665, 12.591], [0.881, 2.665, 5.913], [4.234, 6.1, 5.99], [9.173, 8.797, 9.887], [5.308, 6.722, 14.199], [10.059, 10.017, 17.698], [2.545, 6.422, 9.793], [3.01, 3.944, 6.52], [10.464, 6.344, 6.669], [6.355, 4.455, 5.305], [4.367, 0.51, 7.083], [8.416, 4.729, 14.258], [9.431, 10.322, 12.03], [6.372, 6.206, 9.187], [2.219, 2.569, 6.832], [7.271, 3.165, 5.72], [0.373, 2.312, 9.138], [5.447, 7.569, 9.331], [9.401, 7.14, 5.663], [5.075, 1.674, 7.986], [2.396, 9.554, 17.942], [9.425, 9.951, 23.129], [0.723, 7.82, 14.665], [4.237, 9.86, 19.668], [5.924, 8.487, 21.735], [9.507, 5.798, 19.288], [2.425, 0.71, 21.549], [2.426, 3.236, 21.737], [7.675, 0.744, 23.504], [7.566, 8.215, 17.835], [7.932, 9.561, 16.217], [7.693, 7.114, 19.851], [7.674, 7.369, 22.025], [4.173, 5.995, 23.496], [10.096, 4.757, 17.531], [9.299, 0.54, 16.2], [2.425, 9.952, 23.13], [4.176, 8.803, 23.556], [9.423, 0.705, 21.546], [5.97, 0.493, 19.398], [7.732, 4.68, 19.029], [0.784, 4.567, 19.728], [9.83, 2.81, 13.033], [5.673, 9.563, 17.6], [0.774, 3.206, 18.18], [4.175, 0.745, 23.5], [2.425, 8.486, 21.738], [5.818, 7.041, 18.106], [5.926, 5.962, 21.544], [2.497, 0.477, 19.442], [4.175, 2.12, 22.03], [9.425, 3.23, 21.74], [5.925, 4.704, 23.126], [7.672, 3.555, 23.555], [4.173, 7.371, 22.027], [5.986, 0.373, 16.002], [7.674, 8.803, 23.552], [5.512, 6.196, 16.119], [4.22, 1.889, 19.859], [0.676, 3.552, 23.555], [2.132, 7.025, 18.077], [5.926, 9.954, 23.129], [9.426, 8.482, 21.737], [0.672, 5.993, 23.505], [9.404, 0.65, 19.437], [4.031, 7.098, 19.896], [9.428, 5.954, 21.544], [3.993, 8.295, 18.202], [2.419, 5.959, 21.546], [4.175, 3.554, 23.555], [7.675, 1.735, 19.914], [0.69, 8.498, 18.492], [0.674, 7.365, 22.03], [7.623, 1.506, 15.472], [6.123, 5.668, 19.537], [0.524, 7.139, 19.984], [0.675, 8.802, 23.557], [7.674, 5.996, 23.496], [2.514, 4.351, 17.738], [2.424, 4.703, 23.128], [7.674, 2.118, 22.03], [3.953, 7.313, 16.405], [4.362, 4.564, 19.51], [0.675, 2.117, 22.029], [5.925, 3.237, 21.735], [1.047, 3.324, 15.128], [5.634, 1.654, 17.69], [0.607, 1.929, 19.804], [5.927, 0.711, 21.548], [9.425, 4.702, 23.129], [0.673, 0.742, 23.501], [9.539, 1.99, 17.62], [7.967, 3.828, 16.661], [7.757, 9.855, 19.13], [0.837, 0.194, 11.844], [2.47, 1.875, 17.921], [9.472, 7.413, 17.943], [5.368, 4.357, 16.903], [3.63, 4.209, 13.449], [1.723, 5.734, 15.864], [2.525, 5.633, 19.494], [2.236, 6.421, 13.186], [5.044, 3.027, 11.557], [4.171, 3.091, 18.069], [8.814, 7.22, 14.437], [4.197, 2.29, 13.222], [0.694, 9.895, 19.912], [4.744, 1.736, 14.999], [7.765, 1.229, 13.023], [5.262, 8.469, 12.361], [1.786, 1.609, 12.986], [7.409, 6.736, 16.291]]}, "run_times": ["melt and quench of 2 cells with the learned potential PET-MAD, 64 runs (164 atoms): 2,154 to 6,388 s each on 4 vCPUs (AMD EPYC, Intel Xeon).", "r²SCAN relaxation, 127 runs (164 atoms): 113 to 1,072 s each on 16 vCPUs (AMD EPYC, Intel Xeon).", "HSE06 single point, 3 runs (164 atoms): 432 to 1,224 s each on 16 vCPUs (AMD EPYC, Intel Xeon)."]}